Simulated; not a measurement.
{"formula": "Ca3InN3", "space_group": "Cmcm", "property": "large polarons", "method": {"name": "r²SCAN, by Fröhlich's model and Feynman's solution of it, from the band masses, the Born charges and the vibrations at Γ", "program": "dft", "known_error": "In our tests on six simple semiconductors and halides, the electrons' coupling lay within 20% of the value that follows from measurements in five (listed by Devreese, arXiv:cond-mat/0004497) and was half of it in CuCl (whose measured phonon we took from memory), and holes, edges of d or f bands and compounds of Pb, Bi or Po weren't tested."}, "notes": ["Spin–orbit coupling is left out. Where an edge is made of the levels of In, other than s levels, it can change that carrier's mass severalfold, and the other values change with the mass.", "Masses are in electron masses, at the polar phonons' energy from each band edge, and α is the Fröhlich coupling. The model leaves out short-range forces, which can trap a carrier whatever its α.", "Here k is in the reciprocal vectors of the cell that is given."], "caution": "Some of these results are doubtful; see the notes after them.", "values": {"electron_frohlich_coupling": 0.652, "electron_polaron_binding_meV": 35, "electron_polaron_mass_m_e": 0.29, "hole_frohlich_coupling": 1.18, "hole_polaron_binding_meV": 64, "hole_polaron_mass_m_e": 0.93, "mean_longitudinal_polar_phonon_meV": 53}, "structure": {"cell": {"a": 9.132, "b": 10.407, "c": 5.031}, "sites": [["Ca", "4c", 0, 0.1026, 0.25], ["Ca", "8g", 0.2464, 0.3791, 0.25], ["In", "4c", 0, 0.6707, 0.25], ["N", "4c", 0, 0.881, 0.25], ["N", "8g", 0.2227, 0.6233, 0.25]], "relaxed_in": "r²SCAN", "starting_structure": "a calculated one from the Open Quantum Materials Database"}, "ground_state": {"method": "r²SCAN", "program": "dft", "energy_above_hull_meV_per_atom": 57, "magnetic_order": "none"}, "notes_on_the_results": {"notes": ["ε∞ is 7.35 and ε₀ is 17.5, and 1/ε∞ − 1/ε₀, as a mean over directions, is 0.0800. The longitudinal polar modes that screen most lie between 33 and 73 meV.", "Electrons, at Γ: the conductivity mass is 0.25, and α uses ⟨√m⟩² = 0.24. Summed over the polar modes, α is 0.65, and with a mean phonon of 53 meV the length √(ħ/2mω) is 17.2 Å. The polaron is bound by 34.9 meV, and its mass is 0.29.", "Holes, at Γ: the conductivity mass is 0.66, and α uses ⟨√m⟩² = 0.87. Summed over the polar modes, α is 1.18, and with a mean phonon of 53 meV the length √(ħ/2mω) is 9.1 Å. The polaron is bound by 63.9 meV, and its mass is 0.93. With the band's anisotropy, the coupling adds to the polaron's mass, to first order, as α = 1.86 would in a round band. By direction and band, the masses run from about 0.17 to 6.4 or more, so one mass stands for them only roughly. Another valley at the zone-boundary point k = (0, 1, 0), 0.12 eV further from the gap, is left out.", "Each band within 0.12 eV of an edge is calculated out to 0.4 Å⁻¹ from it, and interpolated smoothly between the calculated directions. The conductivity mass is from the carriers' mean squared speed in those bands, by Boltzmann's weights. Their kT is set to two fifths of the phonons' energy, so that a parabolic band's current would be carried at that energy.", "For the coupling and the range of masses, a band is taken as a parabola in each direction, which understates α and the polaron's mass where it flattens further out. Where it doesn't reach the phonons' energy, the parabola is fitted where it comes nearest to that, and is rough. In the coupling, a split-off band counts by its Boltzmann factor at 300 K, or is left out if it's over 0.04 eV away and flat in some direction. A polaron's mass is the conductivity mass times the factor that Feynman's whole solution gives for the ellipsoid that best fits its band.", "With so narrow a calculated gap, ε∞ and a light band's mass can be far off, and the polarons' values with them.", "The remaining notes are on the crystal's structure and ground state.", "In r²SCAN, a gap as narrow as this crystal's is often half the real one, or less."]}, "run_times": {"this_property": ["r²SCAN DFPT Γ-point phonons, permittivity and Born charges with their ground state (14 atoms, 168 k-points, further k-points of its own for the field's response): 2.4 min on 16 vCPUs (Intel Xeon).", "r²SCAN single point with band energies (14 atoms, 90 k-points, bands at 56 k-points): 11 s on 16 vCPUs (Intel Xeon).", "r²SCAN single point with band energies, 3 runs (14 atoms, 90 k-points, bands at 4 k-points): 14 to 18 s each on 4 vCPUs (Intel Xeon), summing to 49 s.", "r²SCAN single point with band energies (14 atoms, 90 k-points, bands at 169 k-points): 73 s on 4 vCPUs (Intel Xeon).", "Together these used 50 vCPU-minutes."]}}